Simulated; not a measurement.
{"property": "formation energy and charge levels of a defect in a 2D semiconductor or insulator", "host": "monolayer BiOCl (matlockite type)", "formula": "BiOCl", "defect": "O on a site of Bi", "symbol": "O_Bi", "series": ["Atoms on a site of Bi, in monolayer BiOCl, with what is put in changing", "Monolayers with O on the site of a cation, with the host changing"], "method": "Plane-wave PAW DFT in our DFT code, on a free-standing monolayer that repeats only in its plane, with no symmetry and no vibrations. r²SCAN+rVV10 made 88 rough relaxations in a cell of 54 sites at one k-point, from different sites, remade bonds, random moves and net spins, and from the lowest neutral shapes among 120 relaxations in the learned potential PET-MAD and in another. r²SCAN+rVV10 relaxed the lowest few at each charge in the main cell of 150 sites at Γ, and HSE06, which has no dispersion here, relaxed the lowest few of those, and each charge's shape at the next. r²SCAN+rVV10 also tried HSE06's lowest. rev-vdW-DF2 relaxed only r²SCAN+rVV10's lowest, or failing that HSE06's. Each of these three functionals has its own lattice, which is held. Forces were brought under 0.025 eV/Å. The charges from −2 to +2 were tried. The screened hybrid is a single point on HSE06's structure. It is r²SCAN with a share of exact exchange that follows the sheet's calculated screening, from 16% at short range to 100% at long range. Spin–orbit coupling is only in the values that name it, which are single points with any moment along the normal. Each listed charge's lowest state in the main cell was tested by our DFT code's search for lower electronic states. A charged cell is corrected to a lone defect by our own form of the dielectric-slab correction (after Komsa and others, Phys. Rev. X 4, 031044), with r²SCAN+rVV10's static polarisabilities and the far atoms' potentials.", "lab_check_and_known_error": "This kind missed its lab check for levels, sites and ionisation energies, and passed it for the type of doping. The levels were measured by tunnelling in Mo and W dichalcogenides on substrates, while these sheets are free, and are themselves uncertain by 0.1 to 0.35 eV. With spin–orbit shifts added, HSE06's one-electron levels missed 21 measured depths by 0.30 eV on average (14% of the gap, against a mark of 10%), mostly by being shallower, and ordered 87% of clearly different pairs rightly. Its charge transition levels missed 12 by 0.29 eV (15%), the screened hybrid's by 0.27 (14%), and both ordered only 55% rightly. HSE06 had the measured type of doping in 24 of 26 cases, and the site, shape or spin in 10 of 14, some of them measured on thicker crystals, and two hosts' ionisation energies missed by 3% on average. Before doubtful measurements were set aside those were 25 of 29, 10 of 15 and, for three hosts, 6%. No formation energy was checked against a measurement. In r²SCAN+rVV10, and mostly in Mo and W dichalcogenides, a cell about twice as large moved formation energies and levels by 0.02 eV on average (under 1% of the mean energy or gap), though a shallow carrier's can move by 0.2. In that functional VASP repeated 49 formation energies to 0.02 eV on average (0.7% of their mean size), and 99 levels to under 0.01 eV (0.3% of the gap). In 59 cases from across this kind, a search with three times the starts found an HSE06 state that was over 0.1 eV lower (4% of a typical gap) at 10 of 195 charges, by up to 0.85 eV, though at none in a Mo or W dichalcogenide.", "definitions": "A defect counts as named while its guests stay near their sites and no other atom leaves its own by most of a bond. Other defects of the same atoms, such as swaps, weren't searched in full. Charge transition levels are thermodynamic, between the lowest shapes and spins found at each charge, and include the weakly screened energy of charging a sheet in vacuum. Of the band gaps, only the screened hybrid's and G₀W₀'s have that energy too, so a level just beyond another method's edge (a negative depth) can be inside a free sheet's gap. The screened hybrid's depths can be a few tenths of an eV too large, as its gap is mostly wider than G₀W₀'s and lacks spin–orbit coupling. A substrate or a dielectric would narrow the gap, and make donors and acceptors shallower. A carrier spreads over the cell if its mean weight on the outer half of the atoms is over 60% of that on all. A charge that is only such a carrier isn't counted, and a method that doesn't hold a charge has no value for its levels. A defect that is positive at mid-gap acts as a donor, and one that is negative as an acceptor, while a neutral one may still be a deep trap. There two charges are given where a level lies within 0.1 eV, and a neutral defect's spread carrier counts as given up. The screening length is 2π times the in-plane polarisability. One-electron levels are Kohn–Sham eigenvalues above that method's valence band, aligned by the far atoms with no charge correction. They're among the ten bands on either side of the last filled one, less those that spread over the cell. Without spin or spin–orbit coupling each holds two electrons. HSE06's solid reservoirs have r²SCAN+rVV10's cells, which are scaled to its own minimum unless they hold layers, chains or molecules. In a limit that is rich in one of the host's elements, the monolayer sets the other's, and no further compound is considered. A method in which the monolayer is unstable against its elements has no such limits. Heights count from the bent sheet, and nearest atoms are in Å from the defect's middle, with z along the normal. Moments are Hirshfeld's. A small v is a vacancy.", "notes": ["O_Bi(+1) is counted, in r²SCAN+rVV10 and the runs that start from it, with another shape. There: One O lies 0.10 Å outwards and 1.31 Å sideways from a site of Bi, with 1 O at 1.25 Å. From it, that site's other neighbours are 4 Cl at 2.14, 3.02, 3.82 and 4.17 Å and 3 O at 2.21, 3.15 and 3.69 Å. One O lies 0.28 Å inwards and 0.74 Å sideways from a site of Bi, with 2 O at 1.25 and 1.42 Å. A site of O is empty, and around it Bi–O is 2.20, 2.25 (×2), 2.39, 2.44 and 2.54 Å, against 2.30 Å in the perfect sheet. Those two sites are 2.30 Å apart. Of the host's atoms, these have drawn together: Bi–Cl from 3.06 to 2.66 Å.", "At the charge +1 the atoms ended as another defect than HSE06's, or didn't settle, in rev-vdW-DF2, so those values are left out.", "The charge -3 wasn't tried, and may be stable too."], "host_values": {"lattice_constants_Å": {"HSE06": [3.855], "r²SCAN+rVV10": [3.851], "rev-vdW-DF2": [3.877]}, "bonds_in_HSE06_Å": {"Bi–O": [2.3], "Bi–Cl": [3.06]}, "band_gap_eV": {"HSE06": 3.77, "screened hybrid": 4.93, "r²SCAN+rVV10": 3.2, "rev-vdW-DF2": 2.75, "r²SCAN+rVV10 with spin–orbit coupling": 2.85, "G₀W₀ from r²SCAN, on HSE06's structure": 4.82}, "valence_band_from_the_vacuum_eV": {"HSE06": -8.18, "screened hybrid": -8.81, "r²SCAN+rVV10": -7.71, "rev-vdW-DF2": -7.66, "r²SCAN+rVV10 with spin–orbit coupling": -7.74}, "static_screening_length_in_r²SCAN+rVV10_Å": 226.0, "carriers_trapped_by_the_perfect_sheet": {"about": "In the same cells and methods, the sheet with no defect was searched for a pair of holes or of electrons that traps itself, from joined atoms and broken bonds, and in HSE06 for a single carrier, from a few distortions. A positive depth means that they are lower trapped than in the band, and a negative one that the state is metastable. No barrier to trapping was calculated, and none of this was checked against a measurement.", "states": [{"carriers": "two electrons", "structure_in_HSE06": "Of the host's atoms, these have drawn together: Bi–Bi from 3.86 to 3.00 Å. Of the host's atoms, these have drawn apart: Bi–O from 2.30 to 2.90 Å and Bi–O from 2.30 to 2.91 Å.", "transition": "(0/-2)", "below_the_conduction_band_eV": {"HSE06": -0.48, "screened hybrid": 0.02, "r²SCAN+rVV10": -0.71}}, {"carriers": "a hole", "structure_in_HSE06": "No bond is made or broken. The largest moment is 0.16 μB, on Bi.", "transition": "(+1/0)", "above_the_valence_band_eV": {"HSE06": -0.05, "screened hybrid": 0.51}}, {"carriers": "two holes", "structure_in_HSE06": "One O lies 1.30 Å sideways from a site of O, with 1 O at 1.45 Å and 2 Bi at 2.29 Å. From it, that site's other neighbours are 3 O at 3.00 (×2) and 3.87 Å and 2 Bi at 3.45 Å.", "transition": "(+2/0)", "above_the_valence_band_eV": {"HSE06": 0.07, "screened hybrid": 0.5, "r²SCAN+rVV10": -0.53}}]}, "formation_energy_eV_per_formula_unit": {"HSE06": -3.67, "r²SCAN+rVV10": -4.31, "rev-vdW-DF2": -4.11}}, "formation_energy_when_neutral_eV": {"from O₂ gas and solid Bi (R-3m)": {"HSE06": 6.36, "r²SCAN+rVV10": 6.77, "rev-vdW-DF2": 6.32}}, "charge_with_the_Fermi_level_at_mid_gap": {"HSE06": "-1", "screened hybrid": "-1", "r²SCAN+rVV10": "-1"}, "charges_stable_within_the_gap": {"HSE06": [2, 0, -1, -2], "screened hybrid": [2, 0, -1, -2]}, "charge_transition_levels": [{"transition": "(+2/+1)", "caution": "Some of these results are doubtful; see the notes after them.", "from_the_vacuum_eV": {"HSE06": -7.75, "screened hybrid": -7.72, "r²SCAN+rVV10": -7.72, "r²SCAN+rVV10 with spin–orbit coupling": -7.74}, "above_the_valence_band_eV": {"HSE06": 0.43, "screened hybrid": 1.09, "r²SCAN+rVV10": -0.01, "r²SCAN+rVV10 with spin–orbit coupling": 0.0}, "below_the_conduction_band_eV": {"HSE06": 3.34, "screened hybrid": 3.84, "r²SCAN+rVV10": 3.21, "r²SCAN+rVV10 with spin–orbit coupling": 2.85}, "notes_on_the_results": {"caution": ["At the charge +1, r²SCAN+rVV10 has another shape or spin than HSE06, and rev-vdW-DF2 starts from that. At the charge +1 the carrier is lower when spread over the cell in r²SCAN+rVV10, where a higher state that holds it is counted. At the charge +2 the same atoms were 1.0 eV lower as another defect, in HSE06, which isn't counted. In HSE06 the charge +1 is never the lowest (negative U)."]}}, {"transition": "(+1/0)", "caution": "Some of these results are doubtful; see the notes after them.", "from_the_vacuum_eV": {"HSE06": -8.06, "screened hybrid": -8.3, "r²SCAN+rVV10": -8.07, "r²SCAN+rVV10 with spin–orbit coupling": -8.02}, "above_the_valence_band_eV": {"HSE06": 0.12, "screened hybrid": 0.51, "r²SCAN+rVV10": -0.36, "r²SCAN+rVV10 with spin–orbit coupling": -0.28}, "below_the_conduction_band_eV": {"HSE06": 3.65, "screened hybrid": 4.42, "r²SCAN+rVV10": 3.56, "r²SCAN+rVV10 with spin–orbit coupling": 3.13}, "notes_on_the_results": {"caution": ["In HSE06 and the screened hybrid the perfect sheet's own level for trapped holes is deeper than this one or within 0.2 eV of it, so in this step the defect holds them little better, if at all. At the charge +1, r²SCAN+rVV10 has another shape or spin than HSE06, and rev-vdW-DF2 starts from that. At the charge +1 the carrier is lower when spread over the cell in r²SCAN+rVV10, where a higher state that holds it is counted. In HSE06 the charge +1 is never the lowest (negative U)."]}}, {"transition": "(0/-1)", "from_the_vacuum_eV": {"HSE06": -7.38, "screened hybrid": -7.54, "r²SCAN+rVV10": -7.25, "rev-vdW-DF2": -7.02, "r²SCAN+rVV10 with spin–orbit coupling": -7.32}, "above_the_valence_band_eV": {"HSE06": 0.8, "screened hybrid": 1.26, "r²SCAN+rVV10": 0.46, "rev-vdW-DF2": 0.64, "r²SCAN+rVV10 with spin–orbit coupling": 0.41}, "below_the_conduction_band_eV": {"HSE06": 2.97, "screened hybrid": 3.67, "r²SCAN+rVV10": 2.74, "rev-vdW-DF2": 2.11, "r²SCAN+rVV10 with spin–orbit coupling": 2.43}}, {"transition": "(-1/-2)", "from_the_vacuum_eV": {"HSE06": -5.79, "screened hybrid": -5.92, "r²SCAN+rVV10": -5.93, "rev-vdW-DF2": -6.02, "r²SCAN+rVV10 with spin–orbit coupling": -5.94}, "above_the_valence_band_eV": {"HSE06": 2.39, "screened hybrid": 2.88, "r²SCAN+rVV10": 1.78, "rev-vdW-DF2": 1.64, "r²SCAN+rVV10 with spin–orbit coupling": 1.79}, "below_the_conduction_band_eV": {"HSE06": 1.38, "screened hybrid": 2.05, "r²SCAN+rVV10": 1.42, "rev-vdW-DF2": 1.11, "r²SCAN+rVV10 with spin–orbit coupling": 1.05}}, {"transition": "(+2/0)", "caution": "Some of these results are doubtful; see the notes after them.", "from_the_vacuum_eV": {"HSE06": -7.9, "screened hybrid": -8.01, "r²SCAN+rVV10": -7.9, "rev-vdW-DF2": -7.94, "r²SCAN+rVV10 with spin–orbit coupling": -7.88}, "above_the_valence_band_eV": {"HSE06": 0.28, "screened hybrid": 0.8, "r²SCAN+rVV10": -0.19, "rev-vdW-DF2": -0.28, "r²SCAN+rVV10 with spin–orbit coupling": -0.14}, "below_the_conduction_band_eV": {"HSE06": 3.49, "screened hybrid": 4.13, "r²SCAN+rVV10": 3.38, "rev-vdW-DF2": 3.03, "r²SCAN+rVV10 with spin–orbit coupling": 2.99}, "notes_on_the_results": {"caution": ["At the charge +2 the same atoms were 1.0 eV lower as another defect, in HSE06, which isn't counted."]}}], "agreement_of_the_methods": "HSE06, r²SCAN+rVV10 and rev-vdW-DF2 agree on the sign of the formation energy from the elements, and span 0.45 eV, or 7% of the largest. HSE06, screened hybrid and r²SCAN+rVV10 agree on its charge at mid-gap. From the vacuum, the 3 functionals' (+2/+1) levels span 0.03 eV, or 1% of HSE06's gap. From the vacuum, the 3 functionals' (+1/0) levels span 0.24 eV, or 6% of HSE06's gap. From the vacuum, the 4 functionals' (0/-1) levels span 0.52 eV, or 14% of HSE06's gap. From the vacuum, the 4 functionals' (-1/-2) levels span 0.23 eV, or 6% of HSE06's gap. From the vacuum, the 4 functionals' (+2/0) levels span 0.11 eV, or 3% of HSE06's gap.", "states": [{"charge": 2, "method": "HSE06", "net_spin_μB": 1, "structure": "One O lies 0.61 Å inwards and 0.87 Å sideways from a site of Bi, with 2 O at 1.32 Å. From it, that site's other neighbours are 2 O at 2.91 Å and 4 Cl at 3.59 (×2), 3.62 and 4.22 Å. Around a taken site of Bi, O–O has closed from 2.73 to 2.16 Å. Of the host's atoms, these have drawn together: Bi–Cl from 3.06 to 2.48 Å, Bi–Cl from 3.06 to 2.56 Å and Bi–Cl from 3.06 to 2.68 Å (×3). Of the host's atoms, these have drawn apart: Bi–Cl from 3.06 to 3.99 Å.", "largest_moments_μB": ["O 0.42", "O 0.25", "O 0.24"], "Bader_charges_e": ["O +0.16"], "one_electron_levels_in_the_gap_eV": {"HSE06": ["1.75: up, empty, 38% on Cl, 35% on O, 27% on Bi", "1.73: down, empty, 37% on Cl, 35% on O, 27% on Bi", "2.28: down, empty, 84% on O, 9% on Bi, 8% on Cl"], "r²SCAN+rVV10 with spin–orbit coupling": ["0.77 (×2): empty", "1.01: empty"]}, "charge_correction_eV": 2.18, "nearest_atoms": ["O 0.00 0.00 0.62", "O 1.12 0.41 0.06", "O -0.40 -1.13 0.06", "O -2.72 0.64 -0.19", "O -0.63 2.73 -0.19", "Bi 1.52 -1.52 -1.59", "Cl -2.64 2.65 2.57", "Cl 1.45 2.62 2.60", "Cl -2.62 -1.45 2.60", "Cl -0.63 0.63 -2.66", "Bi -2.73 -1.17 -1.38", "Bi 1.18 2.74 -1.39", "O 3.25 -1.38 -0.08", "O 1.38 -3.25 -0.08", "Cl 2.05 -2.05 2.78", "Bi -0.75 -3.46 1.40", "Bi 3.47 0.76 1.40", "Bi -2.51 2.52 -1.28", "Bi -0.66 4.35 1.24", "Bi -4.35 0.67 1.24", "O -2.48 -3.26 0.04", "O 3.27 2.49 0.04", "O -4.48 -1.35 -0.05", "O 1.36 4.49 -0.05", "O -4.50 2.59 -0.01", "O -2.58 4.51 -0.01", "Bi 3.25 -3.24 0.96", "Cl -0.51 -3.22 -2.63", "Cl 3.23 0.51 -2.63"]}, {"charge": 1, "method": "HSE06", "net_spin_μB": 0, "structure": "One O lies 1.57 Å from the sheet's middle plane, with 1 O at 1.32 Å and 1 Cl at 1.79 Å. One O lies 0.24 Å inwards and 0.79 Å sideways from a site of Bi, with 2 O at 1.32 and 1.40 Å. From it, that site's other neighbours are 4 Cl at 2.62, 3.11 and 3.85 (×2) Å and 2 O at 2.66 and 3.11 Å. A site of O is empty, and around it Bi–O is 2.19, 2.22, 2.24, 2.44 and 2.53 (×2) Å, against 2.30 Å in the perfect sheet. Those two sites are 2.30 Å apart. Of the host's atoms, these have drawn together: Bi–Cl from 3.06 to 2.66 Å, Bi–Cl from 3.06 to 2.68 Å and Bi–Cl from 3.06 to 2.70 Å. Of the host's atoms, these have drawn apart: Bi–Cl from 3.06 to 3.55 Å and Bi–Cl from 3.06 to 3.63 Å.", "Bader_charges_e": ["O -0.24", "O +0.05"], "one_electron_levels_in_the_gap_eV": {"HSE06": ["3.15: empty, 50% on Cl, 45% on O, 5% on Bi"], "r²SCAN+rVV10 with spin–orbit coupling": ["0.97 (×2): empty"]}, "charge_correction_eV": 0.58, "nearest_atoms": ["O 0.21 -0.20 1.58", "O -0.99 -0.29 1.03", "O -1.02 -1.39 0.17", "Cl 0.43 -1.25 3.01", "O -1.09 2.58 -0.18", "O -3.25 0.48 -0.15", "Bi 0.95 -1.69 -1.39", "Bi 2.99 0.61 1.40", "O 2.64 -1.38 0.04", "Bi 0.69 2.69 -1.45", "O 2.71 2.35 0.05", "Cl -3.24 -1.66 2.69", "Cl 0.91 2.65 2.67", "Cl -3.12 2.52 2.58", "Cl 2.70 0.43 -2.58", "Cl -1.13 0.52 -2.58", "Bi -1.30 -3.55 1.35", "Bi -3.22 -1.34 -1.33", "O 0.81 -3.40 -0.02", "Bi -3.00 2.35 -1.25", "Bi -1.16 4.21 1.25", "Bi -4.90 0.52 1.25", "O -3.05 -3.41 0.04", "O 4.69 0.50 0.10", "O 0.85 4.40 -0.07", "Bi 2.74 -3.42 1.25", "O -5.02 -1.50 -0.02", "Bi 2.65 4.34 1.27", "Bi 4.68 -1.40 -1.19", "Bi 4.64 2.44 -1.24"], "next_states_found": [{"higher_by_eV": {"HSE06": 0.54}, "net_spin_μB": 0, "structure": "One O lies 0.60 Å inwards and 0.91 Å sideways from a site of Bi, with 2 O at 1.42 Å. From it, that site's other neighbours are 2 O at 2.93 Å and 4 Cl at 3.56 (×2), 3.65 and 4.31 Å. Around a taken site of Bi, O–O has closed from 2.73 to 2.27 Å. Of the host's atoms, these have drawn together: Bi–Cl from 3.06 to 2.49 Å and Bi–Cl from 3.06 to 2.57 Å. Of the host's atoms, these have drawn apart: Bi–Cl from 3.06 to 3.93 Å."}]}, {"charge": 0, "method": "HSE06", "net_spin_μB": 1, "structure": "One O lies 0.71 Å inwards and 0.76 Å sideways from a site of Bi, with 2 O at 1.32 Å. From it, that site's other neighbours are 2 O at 2.81 Å and 4 Cl at 3.13, 3.62 (×2) and 4.18 Å. Around a taken site of Bi, O–O has closed from 2.73 to 2.16 Å. Of the host's atoms, these have drawn together: Bi–Cl from 3.06 to 2.70 Å.", "largest_moments_μB": ["O 0.43", "O 0.24", "O 0.24"], "Bader_charges_e": ["O +0.17"], "one_electron_levels_in_the_gap_eV": {"HSE06": ["2.12: down, empty, 84% on O, 9% on Bi, 7% on Cl"], "r²SCAN+rVV10 with spin–orbit coupling": ["0.86: empty"]}, "nearest_atoms": ["O 0.00 0.00 0.50", "O 1.16 0.37 -0.01", "O -0.37 -1.16 -0.01", "O -2.66 0.57 -0.22", "O -0.56 2.67 -0.22", "Bi 1.63 -1.63 -1.53", "Cl 1.58 -1.58 2.69", "Cl 1.49 2.55 2.59", "Cl -2.55 -1.48 2.59", "Cl -2.56 2.57 2.58", "Cl -0.61 0.61 -2.72", "Bi -2.65 -1.26 -1.40", "Bi 1.27 2.66 -1.40", "Bi -0.57 -3.44 1.36", "Bi 3.45 0.58 1.37", "O 1.41 -3.32 -0.07", "O 3.32 -1.41 -0.07", "Bi -2.44 2.44 -1.30", "Bi -0.59 4.28 1.22", "Bi -4.27 0.59 1.22", "O -2.38 -3.29 0.01", "O 3.29 2.39 0.01", "O 1.43 4.41 -0.06", "O -4.41 -1.43 -0.06", "O -4.43 2.52 -0.01", "O -2.51 4.44 -0.01", "Cl -0.45 -3.30 -2.66", "Cl 3.31 0.46 -2.66", "Bi 3.26 -3.25 1.28"], "next_states_found": [{"higher_by_eV": {"HSE06": 0.62}, "net_spin_μB": 3, "structure": "One O lies 0.36 Å outwards and 0.41 Å sideways from a site of Bi, with 1 O at 1.19 Å. From it, that site's other neighbours are 3 O at 2.86 (×2) and 3.02 Å and 4 Cl at 3.07 (×2) and 3.32 (×2) Å. Of the host's atoms, these have drawn together: Bi–Cl from 3.06 to 2.70 Å (×2). Of the host's atoms, these have drawn apart: Bi–O from 2.30 to 2.86 Å, Bi–O from 2.30 to 3.17 Å, Bi–O from 2.30 to 3.18 Å, O–O from 2.73 to 3.20 Å and O–O from 2.73 to 3.21 Å."}]}, {"charge": -1, "method": "HSE06", "net_spin_μB": 2, "structure": "One O lies 0.38 Å outwards and 0.39 Å sideways from a site of Bi, with 1 O at 1.19 Å. From it, that site's other neighbours are 3 O at 2.87 (×2) and 3.02 Å and 4 Cl at 3.08 (×2) and 3.33 (×2) Å. Of the host's atoms, these have drawn together: Bi–Cl from 3.06 to 2.71 Å (×2). Of the host's atoms, these have drawn apart: Bi–O from 2.30 to 2.87 Å, Bi–O from 2.30 to 3.19 Å (×2) and O–O from 2.73 to 3.22 Å (×2).", "largest_moments_μB": ["O 1.04", "O 0.87"], "Bader_charges_e": ["O +0.09"], "one_electron_levels_in_the_gap_eV": {"HSE06": ["3.45: down, empty, 83% on O, 11% on Bi, 6% on Cl", "3.54: down, empty, 87% on O, 8% on Bi, 5% on Cl"], "r²SCAN+rVV10 with spin–orbit coupling": ["1.91: empty", "1.96: empty"]}, "charge_correction_eV": 0.54, "nearest_atoms": ["O 0.00 0.00 1.63", "O 0.88 0.00 0.84", "O -2.44 0.00 -0.14", "O -0.38 -2.18 -0.20", "O -0.38 2.18 -0.20", "Cl 1.70 2.27 2.84", "Cl 1.70 -2.27 2.84", "Cl -2.40 -2.08 2.62", "Cl -2.40 2.08 2.62", "Bi -2.29 1.87 -1.25", "Bi -2.29 -1.87 -1.25", "Bi 3.69 0.00 1.46", "Bi -4.12 0.00 1.23", "Bi -0.45 -3.79 1.24", "Bi -0.45 3.80 1.24", "Cl -0.36 0.00 -2.63", "Bi 1.44 2.20 -1.39", "Bi 1.45 -2.20 -1.39", "O 3.42 -1.85 0.11", "O 3.42 1.85 0.11", "O -4.25 -1.96 0.00", "O -4.25 1.96 0.00", "O 1.60 -3.91 -0.04", "O 1.60 3.91 -0.04", "O -2.37 3.90 0.00", "O -2.37 -3.90 0.00"], "next_states_found": [{"higher_by_eV": {"HSE06": 0.51}, "net_spin_μB": 0, "structure": "One O lies 0.71 Å inwards and 0.76 Å sideways from a site of Bi, with 2 O at 1.41 Å. From it, that site's other neighbours are 2 O at 2.81 Å and 4 Cl at 3.14, 3.59 (×2) and 4.23 Å. Around a taken site of Bi, O–O has closed from 2.73 to 2.26 Å."}]}, {"charge": -2, "method": "HSE06", "net_spin_μB": 1, "structure": "One O lies 0.24 Å inwards and 0.88 Å sideways from a site of Bi, with 1 O at 1.31 Å. From it, that site's other neighbours are 3 O at 2.61, 2.67 and 3.19 Å and 4 Cl at 3.04, 3.11 and 3.91 (×2) Å.", "largest_moments_μB": ["O 0.71", "O 0.21"], "Bader_charges_e": ["O -0.11"], "one_electron_levels_in_the_gap_eV": {"HSE06": ["0.44: up, filled, 70% on O, 20% on Cl, 10% on Bi", "0.82: down, filled, 78% on O, 13% on Cl, 9% on Bi", "3.67: down, empty, 73% on O, 18% on Bi, 8% on Cl"], "r²SCAN+rVV10 with spin–orbit coupling": ["0.58: filled", "0.99: filled", "2.34: empty"]}, "charge_correction_eV": 2.22, "nearest_atoms": ["O 0.00 0.00 1.02", "O 0.99 -0.13 0.16", "O -2.96 -0.01 -0.16", "O -0.87 2.15 -0.18", "O -0.91 -2.19 -0.21", "Bi 3.02 0.01 1.36", "Cl 1.21 -2.18 2.77", "Cl 1.24 2.23 2.80", "Cl -2.89 2.06 2.63", "Cl -2.91 -2.06 2.63", "Bi 0.96 -2.05 -1.30", "Bi 0.99 2.14 -1.33", "Bi -2.76 1.86 -1.24", "O 2.96 1.91 0.08", "O 2.97 -1.90 0.06", "Bi -2.79 -1.89 -1.26", "Bi -4.60 -0.01 1.23", "Bi -0.92 3.76 1.26", "Bi -0.93 -3.77 1.24", "Cl -0.90 -0.01 -2.68", "O 1.10 -3.88 0.00", "O 1.11 3.90 -0.01", "O -4.75 1.96 0.01", "O -4.76 -1.97 0.01", "O -2.85 3.89 0.02", "O -2.88 -3.90 0.01", "Cl 2.98 0.00 -2.59"]}], "lowest_neutral_shapes_of_the_search": [{"method": "r²SCAN+rVV10, roughly, in the small cell", "above_the_lowest_eV": 0.0, "net_spin_μB": 1, "structure": "One O lies 0.71 Å inwards and 0.74 Å sideways from a site of Bi, with 2 O at 1.35 Å. From it, that site's other neighbours are 2 O at 2.74 Å and 4 Cl at 3.06, 3.55 (×2) and 4.13 Å. Around a taken site of Bi, O–O has closed from 2.72 to 2.20 Å."}, {"method": "r²SCAN+rVV10, roughly, in the small cell", "above_the_lowest_eV": 0.29, "net_spin_μB": 1, "structure": "One O lies 0.25 Å outwards and 0.53 Å sideways from a site of Bi, with 1 O at 1.20 Å. From it, that site's other neighbours are 3 O at 2.76, 2.83 and 2.99 Å and 4 Cl at 3.02, 3.10, 3.31 and 3.42 Å. Of the host's atoms, these have drawn apart: Bi–O from 2.30 to 2.83 Å, Bi–O from 2.30 to 3.01 Å and Bi–O from 2.30 to 3.04 Å."}, {"method": "r²SCAN+rVV10, roughly, in the small cell", "above_the_lowest_eV": 0.29, "net_spin_μB": 1, "structure": "One O lies 0.09 Å outwards and 0.53 Å sideways from a site of Bi, with 1 O at 1.20 Å. From it, that site's other neighbours are 3 O at 2.72 (×2) and 2.90 Å and 4 Cl at 3.00 (×2) and 3.42 (×2) Å. Of the host's atoms, these have drawn apart: Bi–O from 2.30 to 2.80 Å, Bi–O from 2.30 to 2.93 Å and Bi–O from 2.30 to 2.94 Å."}], "run_times": ["r²SCAN+rVV10 single point in our DFT code (54 atoms): 20 s on 4 vCPUs (AMD EPYC).", "r²SCAN+rVV10 rough relaxations of the search, up to eight in turn, in our DFT code, 19 runs (54 atoms): 51 to 2,778 s each on 4 vCPUs (AMD EPYC, Intel Xeon).", "relaxations with a learned potential, and not DFT (54 atoms): 16 s on one shared H100.", "relaxations with the learned potential PET-MAD, and not DFT (54 atoms): 168 s on 16 vCPUs (Intel Xeon).", "r²SCAN+rVV10 single point in our DFT code, 7 runs (150 atoms): 66 to 399 s each on 16 vCPUs (AMD EPYC, Intel Xeon).", "r²SCAN+rVV10 relaxation in our DFT code, 12 runs (150 atoms): 146 to 1,496 s each on 16 vCPUs (AMD EPYC, Intel Xeon, Intel Xeon 6975P-C, Intel Xeon Platinum 8488C).", "HSE06 single point in our DFT code (150 atoms): 15 s on one H200.", "HSE06 relaxation in our DFT code, 19 runs (150 atoms): 494 to 9,593 s each on 16 vCPUs (AMD EPYC, Intel Xeon, Intel Xeon 6975P-C).", "HSE06 search for a lower electronic state in our DFT code, 5 runs (150 atoms): 44 to 81 s each on one H100.", "r²SCAN+rVV10 search for a lower electronic state in our DFT code, 5 runs (150 atoms): 260 to 916 s each on 16 vCPUs (AMD EPYC, Intel Xeon).", "screened hybrid single point in our DFT code (150 atoms): 45 s on one H200.", "screened hybrid single point with a search for a lower electronic state in our DFT code, 5 runs (150 atoms): 64 to 199 s each on one H100.", "rev-vdW-DF2 single point in our DFT code (150 atoms): 45 s on 16 vCPUs (AMD EPYC).", "rev-vdW-DF2 relaxation with a search for a lower electronic state in our DFT code, 5 runs (150 atoms): 179 to 1,012 s each on 16 vCPUs (AMD EPYC, Intel Xeon).", "r²SCAN+rVV10 spin–orbit single point in our DFT code (150 atoms): 15 s on one H200.", "r²SCAN+rVV10 spin–orbit single point with a search for a lower electronic state in our DFT code, 5 runs (150 atoms): 17 to 57 s each on one H100."]}